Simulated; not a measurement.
{"formula": "Ba2PtSi3", "space_group": "Fmmm", "property": "relaxed structure and formation energy", "method": {"name": "r²SCAN", "program": "dft", "known_error": "On alloys and other crystals with few anions or none in our tests, it missed measured formation enthalpies by 0.05 eV per atom and volumes by 1.5% on average. Its competing phases and elements may have used one too. Put on one zero, their energies agreed within 0.13 meV per atom in nine of ten, but about one magnetic run in fifty ended in another state."}, "notes": ["A learned potential took the relaxation's first steps, and DFT finished it. No distortion of lower symmetry was looked for, except any that an order of spins or orbitals brings, so the crystal may be unstable against one.", "The values with spin–orbit coupling rest on a further run, with no atom moved. All the others leave it out.", "The hull is built from a list of measured and predicted phases of these elements, in the same method. Most of those were relaxed by a learned potential and then loosely by DFT, which in a few left the potential's cell as it was.", "In our tests the cohesive energies of 22 transition metals missed by 0.4 eV per atom on average, and a compound carries its elements' errors in proportion.", "The states at the Fermi level are averaged over about 0.1 eV.", "A label such as Ba1 counts that element's sites, in the structure's order.", "The formation energy is relative to bcc Ba, fcc Pt and diamond Si.", "Our list of phases has no other structure of this formula, so none was compared."], "structure": {"cell": {"a": 8.389, "b": 10.077, "c": 14.511}, "sites": [["Ba", "8f", 0.25, 0.25, 0.25], ["Ba", "8h", 0, 0.2475, 0], ["Pt", "8i", 0, 0, 0.167], ["Si", "8i", 0, 0, 0.3329], ["Si", "16n", 0.2494, 0, 0.0837]], "relaxed_in": "r²SCAN", "before_relaxation": {"source": "a calculated one from the Alexandria database", "space_group": "Fmmm", "cell": {"a": 8.429, "b": 10.089, "c": 14.602}, "sites": [["Ba", "8f", 0.25, 0.25, 0.25], ["Ba", "8h", 0, 0.2483, 0], ["Pt", "8i", 0, 0, 0.1671], ["Si", "8i", 0, 0, 0.3332], ["Si", "16n", 0.2496, 0, 0.0833]]}}, "values": {"formation_energy_eV_per_atom": -0.753, "energy_above_hull_meV_per_atom": 14, "cohesive_energy_eV_per_atom": 4.71, "band_gap_eV": 0.0, "states_at_fermi_level_per_eV_per_atom": 0.54, "unenhanced_sommerfeld_coefficient_mJ_per_K2_per_mol_of_atoms": 1.28, "density_g_per_cm3": 6.0, "volume_Å3_per_atom": 25.56, "magnetic_order": "none", "formation_energy_with_spin_orbit_eV_per_atom": -0.745, "band_gap_with_spin_orbit_eV": 0.0, "states_at_fermi_level_with_spin_orbit_per_eV_per_atom": 0.53, "dimensions_of_bonding": 3, "is_polar": false, "nearest_neighbours_Å": {"Pt–Si": 2.41, "Ba–Si": 3.47}, "neighbours": {"Ba1": "8 Si at 3.49 Å, 4 Pt at 3.49 Å and 6 Ba at 4.19 Å", "Ba2": "10 Si (4 at 3.47, 2 at 3.51 and 4 at 3.52 Å), 2 Pt at 3.48 Å and 6 Ba at 4.19 Å", "Pt": "3 Si (1 at 2.41 and 2 at 2.42 Å) and 6 Ba (2 at 3.48 and 4 at 3.49 Å)", "Si1": "1 Pt at 2.41 Å, 2 Si at 2.43 Å and 6 Ba (4 at 3.49 and 2 at 3.51 Å)", "Si2": "1 Pt at 2.42 Å, 2 Si at 2.43 Å and 6 Ba (2 at 3.47, 2 at 3.49 and 2 at 3.52 Å)"}, "lowest_mixture_of_other_formulas": [{"formula": "BaSi2", "space_group": "Pnma", "share_of_atoms": 0.5, "formation_energy_eV_per_atom": -0.456, "structure_is_from": "the Materials Project"}, {"formula": "BaPtSi", "space_group": "P2_13", "share_of_atoms": 0.5, "formation_energy_eV_per_atom": -1.078, "structure_is_from": "the Materials Project"}], "energy_above_that_mixture_meV_per_atom": 14}, "notes_on_the_results": {"notes": ["The relaxed crystal is itself among the listed phases, one from Alexandria.", "No moments survive from a start with parallel spins."]}, "run_times": {"relaxation_and_ground_state": ["The learned potential PET-MAD, first guess at the structure, which DFT may not use (12 atoms): 10 s on 4 vCPUs (Intel Xeon).", "r²SCAN single point, 3 runs (12 atoms): from 13 s (32 k-points, spin-polarised) to 21 s (128 k-points, spin-polarised, light settings) on 4 vCPUs (AMD EPYC), summing to 47 s.", "r²SCAN single point (12 atoms, 288 k-points): 9 s on 16 vCPUs (AMD EPYC).", "r²SCAN relaxation (12 atoms, 147 k-points, 4 steps): 10 s on 16 vCPUs (AMD EPYC).", "r²SCAN single point with band energies (12 atoms, 144 k-points, bands at 137 k-points): 15 s on 16 vCPUs (AMD EPYC).", "r²SCAN single point with density of states (12 atoms, 75 k-points, 600-point k-mesh for the density of states): 10 s on 16 vCPUs (AMD EPYC).", "r²SCAN+SOC single point with density of states (12 atoms, 75 k-points, 600-point k-mesh for the density of states): 39 s on 16 vCPUs (AMD EPYC).", "Together these used 26 vCPU-minutes."]}}